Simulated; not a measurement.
{"material": "amorphous HfSiO₄ on InAs", "family": "amorphous insulators on silicon, germanium and other cubic channels", "design": {"channel": "InAs", "host": "Si", "guest": "Hf", "share": 0.5, "nitrogen": 0}, "what": "one cell of amorphous HfSiO₄", "formula": "Hf18O72Si18", "method": "Quenched from the melt with the learned potential PET-MAD, which also gave the vibrations, and relaxed with its cell in r²SCAN (our DFT code). The gap with vibrations is from one snapshot, so its difference from the gap at rest is noisy. A gap is at Γ. It passes over one filled level for every 20 anions, and up to as many empty ones that are spread over fewer than ten atoms. The optical permittivity is from r²SCAN in VASP.", "check_against_measurements": {"summary": "This method failed its check, against internal photoemission from one group on 12 channels and photoemission from seven groups on silicon. Between channels, a change in the insulator's conduction edge over the channel's valence edge was 0.68 eV off (root mean square), where 0.5 was allowed and predicting no change gives 0.70. A change of insulator was 0.69 eV off for electrons, against 0.64, and 0.87 for holes, against 0.92. Without silica, both were about twice as far off as predicting no change. Against internal photoemission, the conduction edges of insulators other than silica lay 0.5 eV too low on silicon, on average, and 0.5 eV too high on germanium. Barriers for holes were 0.7 eV too high on average, and Al₂O₃'s and HfO₂'s on silicon 0.9 to 2.3 eV too high. Nine of the alloy channels weren't compared, SiGe among them. The channel's gap, which the barrier for electrons subtracts, is unchecked, as are the density, the permittivity and the bonds.", "properties": {}}, "caveats": ["By our own rule, a cell is partly crystallised if its cations' strongest Bragg peak is over half a perfect crystal's. Glassy ones have 0.15 to 0.4 of it, and some lie between.", "The hybrid's gaps of these glasses can miss those of real films by about 2 eV either way. Silica's is 9.9 eV against a measured 8.9 (Afanas'ev and Stesmans, 2000)."], "quench_ps": 13.8, "partly_crystallised": false, "density_g_cm3": 4.892, "optical_permittivity_zz": 2.785, "gap_ev": {"r2scan": 5.042, "hse06": 6.126, "dielectric_dependent_pbe0": 7.937, "dielectric_dependent_pbe0_with_vibrations": 7.618}, "cations": {"Hf": {"anions_around": 5.722, "median_bond_angstrom": 2.065}, "Si": {"anions_around": 4.0, "median_bond_angstrom": 1.621}}, "largest_force_left_ev_angstrom": 0.043, "structure_from_learned_potential": {"lattice_angstrom": [[11.863, 0.0, 0.0], [0.0, 11.863, 0.0], [0.0, 0.0, 11.863]], "sites_fractional": [["Hf", 0.7256, 0.6289, 0.033], ["O", 0.8948, 0.6852, 0.8234], ["O", 0.1808, 0.8261, 0.1526], ["Hf", 0.5882, 0.4806, 0.5177], ["O", 0.0187, 0.3391, 0.1037], ["O", 0.1242, 0.6575, 0.81], ["O", 0.6312, 0.0628, 0.7137], ["Si", 0.5769, 0.132, 0.1814], ["O", 0.3163, 0.248, 0.6745], ["O", 0.0701, 0.085, 0.1128], ["O", 0.7252, 0.5343, 0.8927], ["O", 0.9677, 0.4509, 0.9045], ["O", 0.4813, 0.5956, 0.4605], ["O", 0.5763, 0.8542, 0.6449], ["Si", 0.7203, 0.7651, 0.4079], ["Hf", 0.1179, 0.6565, 0.4175], ["Si", 0.9405, 0.8846, 0.3971], ["O", 0.3428, 0.5175, 0.1045], ["Hf", 0.3495, 0.5975, 0.5565], ["Si", 0.2655, 0.2069, 0.5564], ["O", 0.3135, 0.4925, 0.8642], ["Hf", 0.4134, 0.3586, 0.7597], ["Si", 0.5814, 0.1442, 0.8126], ["O", 0.1333, 0.5542, 0.0455], ["O", 0.2438, 0.7425, 0.3593], ["O", 0.4141, 0.4585, 0.6183], ["O", 0.1264, 0.3762, 0.2878], ["Si", 0.2248, 0.3883, 0.3845], ["O", 0.89, 0.9036, 0.8379], ["O", 0.7913, 0.8174, 0.6696], ["O", 0.1344, 0.3166, 0.9235], ["O", 0.1382, 0.1229, 0.3362], ["Hf", 0.3618, 0.1309, 0.9831], ["Hf", 0.505, 0.5686, 0.1599], ["O", 0.5202, 0.4983, 0.8117], ["Si", 0.1313, 0.7374, 0.7008], ["O", 0.4879, 0.1466, 0.0832], ["O", 0.289, 0.974, 0.9649], ["O", 0.5243, 0.3419, 0.4517], ["Si", 0.7655, 0.541, 0.2956], ["Hf", 0.0485, 0.9195, 0.128], ["O", 0.5527, 0.2679, 0.7647], ["Hf", 0.2622, 0.4007, 0.9979], ["Si", 0.87, 0.864, 0.9673], ["Si", 0.3655, 0.8605, 0.9774], ["Si", 0.0055, 0.3331, 0.9596], ["O", 0.7801, 0.6751, 0.3247], ["Hf", 0.4159, 0.6263, 0.8764], ["O", 0.1612, 0.1161, 0.5618], ["O", 0.3959, 0.9138, 0.346], ["Si", 0.123, 0.0469, 0.4502], ["Si", 0.6737, 0.7564, 0.6486], ["Hf", 0.3788, 0.8454, 0.6967], ["O", 0.3381, 0.3426, 0.3239], ["Si", 0.6493, 0.5361, 0.78], ["O", 0.2179, 0.8412, 0.7194], ["O", 0.9962, 0.9942, 0.4594], ["O", 0.3597, 0.1516, 0.47], ["O", 0.6884, 0.6964, 0.5265], ["O", 0.6829, 0.1404, 0.9045], ["O", 0.4031, 0.6962, 0.2174], ["O", 0.4533, 0.8888, 0.0755], ["O", 0.9126, 0.2352, 0.9475], ["O", 0.7034, 0.1656, 0.1477], ["O", 0.17, 0.6626, 0.5873], ["O", 0.8663, 0.9823, 0.039], ["O", 0.9594, 0.902, 0.263], ["O", 0.4676, 0.0893, 0.8631], ["O", 0.2617, 0.2417, 0.1022], ["O", 0.9008, 0.5909, 0.0714], ["Si", 0.5617, 0.9922, 0.6236], ["O", 0.5373, 0.6015, 0.998], ["O", 0.6058, 0.817, 0.3633], ["O", 0.4306, 0.8213, 0.8599], ["O", 0.206, 0.9375, 0.4495], ["O", 0.4259, 0.9962, 0.6363], ["O", 0.6342, 0.6721, 0.7467], ["O", 0.1078, 0.6102, 0.2536], ["O", 0.5647, 0.0108, 0.2443], ["O", 0.5949, 0.0317, 0.4984], ["O", 0.8091, 0.8682, 0.4289], ["O", 0.3608, 0.7888, 0.5309], ["O", 0.7628, 0.7867, 0.992], ["O", 0.8918, 0.4894, 0.2884], ["O", 0.5169, 0.2025, 0.2909], ["O", 0.6998, 0.4833, 0.3973], ["Hf", 0.4739, 0.0607, 0.395], ["Hf", 0.0082, 0.4991, 0.1731], ["O", 0.2046, 0.3142, 0.4953], ["O", 0.7, 0.5273, 0.1736], ["O", 0.5187, 0.4181, 0.2332], ["O", 0.2341, 0.5177, 0.4334], ["Hf", 0.2435, 0.6706, 0.1479], ["O", 0.3896, 0.6694, 0.71], ["Hf", 0.5175, 0.832, 0.2204], ["Hf", 0.0072, 0.6103, 0.9237], ["Si", 0.8987, 0.7989, 0.7491], ["Hf", 0.1273, 0.2158, 0.1949], ["O", 0.365, 0.2907, 0.9165], ["O", 0.3108, 0.7297, 0.9948], ["O", 0.9887, 0.8062, 0.0107], ["O", 0.0107, 0.7966, 0.6726], ["Hf", 0.7996, 0.1348, 0.0129], ["O", 0.6779, 0.4748, 0.6624], ["O", 0.613, 0.7151, 0.1546], ["Si", 0.4745, 0.3342, 0.3269], ["Si", 0.3027, 0.8482, 0.4226], ["O", 0.0019, 0.7675, 0.4318]]}, "structure_after_r2scan": {"lattice_angstrom": [[11.884, 0.168, -0.01], [0.168, 11.568, 0.012], [-0.01, 0.012, 12.029]], "sites_fractional": [["Hf", 0.7259, 0.6256, 0.029], ["O", 0.8953, 0.6864, 0.8197], ["O", 0.175, 0.8282, 0.149], ["Hf", 0.5951, 0.4775, 0.5184], ["O", 0.023, 0.3424, 0.1025], ["O", 0.1249, 0.6605, 0.8065], ["O", 0.6375, 0.0533, 0.7207], ["Si", 0.5823, 0.1348, 0.1836], ["O", 0.3139, 0.2445, 0.6738], ["O", 0.0613, 0.088, 0.1168], ["O", 0.7268, 0.5274, 0.8906], ["O", 0.971, 0.4561, 0.9043], ["O", 0.4862, 0.5982, 0.4696], ["O", 0.5718, 0.8501, 0.6427], ["Si", 0.717, 0.7656, 0.4053], ["Hf", 0.1207, 0.6601, 0.4162], ["Si", 0.9345, 0.889, 0.3948], ["O", 0.3466, 0.5134, 0.1019], ["Hf", 0.3514, 0.5975, 0.5587], ["Si", 0.2638, 0.2032, 0.5569], ["O", 0.3152, 0.489, 0.864], ["Hf", 0.4102, 0.3533, 0.7601], ["Si", 0.5872, 0.1358, 0.8196], ["O", 0.1352, 0.5574, 0.0457], ["O", 0.2483, 0.7424, 0.3598], ["O", 0.4133, 0.4547, 0.6206], ["O", 0.1297, 0.3793, 0.2877], ["Si", 0.227, 0.3878, 0.384], ["O", 0.8848, 0.9085, 0.8361], ["O", 0.7879, 0.8203, 0.6676], ["O", 0.1367, 0.3143, 0.9247], ["O", 0.1344, 0.1283, 0.338], ["Hf", 0.3691, 0.1237, 0.9891], ["Hf", 0.5058, 0.5682, 0.1545], ["O", 0.5224, 0.4937, 0.809], ["Si", 0.1304, 0.7427, 0.698], ["O", 0.4935, 0.1581, 0.0884], ["O", 0.2816, 0.9758, 0.9566], ["O", 0.5248, 0.3397, 0.456], ["Si", 0.764, 0.5359, 0.2925], ["Hf", 0.0379, 0.9205, 0.1257], ["O", 0.5504, 0.2596, 0.7678], ["Hf", 0.2637, 0.397, 0.9976], ["Si", 0.8676, 0.8619, 0.9618], ["Si", 0.3607, 0.8609, 0.9759], ["Si", 0.0082, 0.3352, 0.9604], ["O", 0.7766, 0.6731, 0.3217], ["Hf", 0.4176, 0.6237, 0.8743], ["O", 0.1566, 0.1167, 0.5613], ["O", 0.3924, 0.9185, 0.3452], ["Si", 0.1157, 0.051, 0.4495], ["Si", 0.6745, 0.7536, 0.6453], ["Hf", 0.3762, 0.8493, 0.699], ["O", 0.341, 0.3389, 0.325], ["Si", 0.6521, 0.5277, 0.7785], ["O", 0.2155, 0.8471, 0.7189], ["O", 0.9881, 0.0018, 0.455], ["O", 0.3587, 0.1433, 0.4723], ["O", 0.693, 0.6947, 0.5239], ["O", 0.6902, 0.1403, 0.909], ["O", 0.4033, 0.6971, 0.2141], ["O", 0.4423, 0.8998, 0.0756], ["O", 0.9144, 0.2383, 0.9506], ["O", 0.709, 0.1675, 0.1523], ["O", 0.1709, 0.6673, 0.5858], ["O", 0.8682, 0.9795, 0.039], ["O", 0.9549, 0.9027, 0.2619], ["O", 0.4806, 0.0771, 0.8769], ["O", 0.2628, 0.2362, 0.1039], ["O", 0.8993, 0.5921, 0.0698], ["Si", 0.5605, 0.993, 0.6304], ["O", 0.5394, 0.599, 0.9944], ["O", 0.5987, 0.8147, 0.3618], ["O", 0.4289, 0.8184, 0.8617], ["O", 0.1974, 0.9364, 0.4468], ["O", 0.4271, 0.0051, 0.6534], ["O", 0.6389, 0.6663, 0.7417], ["O", 0.1072, 0.6156, 0.2539], ["O", 0.5689, 0.0088, 0.2418], ["O", 0.5912, 0.0325, 0.5062], ["O", 0.8025, 0.8722, 0.423], ["O", 0.36, 0.7973, 0.5332], ["O", 0.7603, 0.7867, 0.9856], ["O", 0.8911, 0.4829, 0.2827], ["O", 0.5249, 0.2034, 0.2952], ["O", 0.7017, 0.4776, 0.3951], ["Hf", 0.4786, 0.0602, 0.3947], ["Hf", 0.0082, 0.5048, 0.1731], ["O", 0.2056, 0.3149, 0.4942], ["O", 0.6994, 0.5239, 0.171], ["O", 0.5203, 0.4248, 0.244], ["O", 0.2391, 0.5192, 0.4322], ["Hf", 0.2428, 0.6701, 0.1478], ["O", 0.3902, 0.6695, 0.7101], ["Hf", 0.5146, 0.8343, 0.2169], ["Hf", 0.0116, 0.6183, 0.9226], ["Si", 0.8958, 0.8032, 0.746], ["Hf", 0.1279, 0.2176, 0.1954], ["O", 0.3644, 0.2817, 0.9158], ["O", 0.3101, 0.7287, 0.9963], ["O", 0.9873, 0.7999, 0.0041], ["O", 0.0079, 0.8032, 0.6715], ["Hf", 0.804, 0.1392, 0.0177], ["O", 0.6814, 0.4633, 0.6629], ["O", 0.612, 0.7189, 0.1476], ["Si", 0.4768, 0.3358, 0.3322], ["Si", 0.302, 0.8519, 0.4226], ["O", 0.9989, 0.7702, 0.4333]]}, "run_times": ["r²SCAN and HSE06 on the channel's crystal in our DFT code (8 atoms): 52 s on 16 vCPUs (AMD EPYC).", "melt, quench and vibrations of the glass with PET-MAD, 6 runs (108 atoms): 848 to 2,033 s each on 4 vCPUs (AMD EPYC, Intel Xeon).", "r²SCAN relaxation of the glass in our DFT code, 6 runs (108 atoms): 125 to 521 s each on 16 vCPUs (AMD EPYC, Intel Xeon).", "levels of the glass in our DFT code, once with HSE06 and twice with dielectric-dependent PBE0, 6 runs (108 atoms): 339 to 556 s each on 16 vCPUs (AMD EPYC).", "melt and quench of the insulator on the channel with PET-MAD, 10 runs (262 atoms): 692 to 3,668 s each on 16 vCPUs (AMD EPYC, Intel Xeon).", "r²SCAN relaxation of the stack in our DFT code, 10 runs (262 atoms): 321 to 1,070 s each on 16 vCPUs (AMD EPYC, Intel Xeon)."]}